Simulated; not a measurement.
{"formula": "BaIrSn", "space_group": "C2/m", "property": "relaxed structure and formation energy", "method": {"name": "r²SCAN", "program": "dft", "known_error": "On alloys and other crystals with few anions or none in our tests, it missed measured formation enthalpies by 0.05 eV per atom and volumes by 1.5% on average. Its competing phases and elements may have used any of our builds. Put on one zero, their energies agreed within 0.13 meV per atom in nine of ten, but about one magnetic run in fifty ended in another state."}, "notes": ["A learned potential took the relaxation's first steps, and DFT finished it. No distortion of lower symmetry was looked for, except any that an order of spins or orbitals brings, so the crystal may be unstable against one.", "The values with spin–orbit coupling rest on a further run, with no atom moved. All the others leave it out.", "The hull is built from a list of measured and predicted phases of these elements, in the same method. Most of those were relaxed by a learned potential and then loosely by DFT, which in a few left the potential's cell as it was.", "In our tests the cohesive energies of 22 transition metals missed by 0.4 eV per atom on average, and a compound carries its elements' errors in proportion.", "The states at the Fermi level are averaged over about 0.1 eV.", "The formation energy is relative to bcc Ba, fcc Ir and grey Sn.", "Our list of phases has no other structure of this formula, so none was compared.", "r²SCAN puts grey tin, the reference for Sn, about 0.1 eV per atom too far below white tin, the metal (against the real difference in Mehl et al., arXiv:2010.07168). So a metal's formation energy can be about 0.1 eV too high for each Sn atom, as our fit to measured intermetallics also finds, with a wide scatter. That changes its energy above the hull only where elemental Sn is a competing phase."], "values": {"formation_energy_eV_per_atom": -0.564, "energy_above_hull_meV_per_atom": 21, "cohesive_energy_eV_per_atom": 4.7, "band_gap_eV": 0.0, "states_at_fermi_level_per_eV_per_atom": 0.41, "unenhanced_sommerfeld_coefficient_mJ_per_K2_per_mol_of_atoms": 0.97, "density_g_per_cm3": 8.63, "volume_Å3_per_atom": 28.75, "magnetic_order": "none", "formation_energy_with_spin_orbit_eV_per_atom": -0.555, "band_gap_with_spin_orbit_eV": 0.0, "states_at_fermi_level_with_spin_orbit_per_eV_per_atom": 0.4, "dimensions_of_bonding": 3, "is_polar": false, "nearest_neighbours_Å": {"Ir–Sn": 2.67, "Ba–Ir": 3.0}, "neighbours": {"Ba": "4 Ir (1 at 3.00, 1 at 3.39 and 2 at 3.63 Å) and 7 Sn at 3.61 to 3.88 Å", "Ir": "3 Sn (2 at 2.67 and 1 at 2.68 Å), 2 Ir at 2.73 Å and 4 Ba (1 at 3.00, 1 at 3.39 and 2 at 3.63 Å)", "Sn": "3 Ir (2 at 2.67 and 1 at 2.68 Å), 1 Sn at 3.44 Å and 7 Ba at 3.61 to 3.88 Å"}, "shortest_distances_of_other_pairs_Å": {"Ba–Ba": 3.91}, "lowest_mixture_of_other_formulas": [{"formula": "Ba3Ir4Sn4", "space_group": "I-43m", "share_of_atoms": 0.611, "formation_energy_eV_per_atom": -0.55, "structure_is_by_analogy": true}, {"formula": "BaSn", "space_group": "Cmcm", "share_of_atoms": 0.222, "formation_energy_eV_per_atom": -0.846, "structure_is_from": "the Materials Project"}, {"formula": "BaIr2", "space_group": "P4_332", "share_of_atoms": 0.167, "formation_energy_eV_per_atom": -0.362, "structure_is_by_analogy": true}], "energy_above_that_mixture_meV_per_atom": 21}, "structure": {"cell": {"a": 12.677, "b": 4.599, "c": 6.009, "beta": 99.96}, "sites": [["Ba", "4i", 0.12, 0, 0.3349], ["Ir", "4i", 0.207, 0, 0.9008], ["Sn", "4i", 0.4011, 0, 0.1626]], "relaxed_in": "r²SCAN", "before_relaxation": {"source": "a calculated one from the Alexandria database", "space_group": "C2/m", "cell": {"a": 12.96, "b": 4.568, "c": 6.079, "beta": 100.44}, "sites": [["Ba", "4i", 0.1192, 0, 0.3349], ["Ir", "4i", 0.2101, 0, 0.9009], ["Sn", "4i", 0.4025, 0, 0.1684]]}}, "notes_on_the_results": {"notes": ["The relaxed crystal is itself among the listed phases, one from Alexandria.", "No lower state came from starting with parallel spins."]}, "run_times": {"relaxation_and_ground_state": ["The learned potential PET-MAD, first guess at the structure, which DFT may not use (6 atoms): 13 s on 4 vCPUs (AMD EPYC).", "r²SCAN single point, 5 runs (6 atoms): from 12 s (60 k-points, spin-polarised) to 27 s (576 k-points) on 4 vCPUs (AMD EPYC), summing to 88 s.", "r²SCAN relaxation (6 atoms, 240 k-points, 8 steps): 13 s on 16 vCPUs (AMD EPYC).", "r²SCAN single point with band energies (6 atoms, 270 k-points, bands at 341 k-points): 11 s on 16 vCPUs (AMD EPYC).", "r²SCAN single point with density of states (6 atoms, 135 k-points, 1,080-point k-mesh for the density of states): 10 s on 16 vCPUs (AMD EPYC).", "r²SCAN+SOC single point with density of states (6 atoms, 135 k-points, 1,080-point k-mesh for the density of states): 30 s on 16 vCPUs (AMD EPYC).", "Together these used 24 vCPU-minutes."]}}